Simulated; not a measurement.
{"title": "K dissolved in TiC", "series": ["Guests in TiC, on the Ti site", "K in conducting carbides, on a metal's site"], "method": "Plane-wave PAW DFT in our DFT code, in a neutral periodic cell of the ideal crystal, of fixed size, at 0 K, with no zero-point energy or spin–orbit coupling. The learned potential PET-OMat-S 1.0 proposed starting structures, and gives none of the values. r²SCAN relaxed them with quicker settings: a 2×2×2 k-mesh, a smearing of 0.2 eV, coarser grids, larger cores for a host's late metals, and plane waves that fade out around 390 eV. r²SCAN's energies are single points at those structures, on a 6×6×6 mesh (interpolated from a coarser one) with that cutoff at 390 eV and a search for lower electronic and magnetic states, and are extrapolated from a smearing of 0.1 eV to none. PBEsol, RPBE and optB86b-vdW gave single points on the coarse mesh, with spin only where r²SCAN has moments and with those structures stretched to each one's own lattice, and take r²SCAN's correction for the mesh.", "definitions": "A solution energy is that of putting one guest atom in the crystal, and is positive where that costs energy. The guest comes from body-centred cubic K. A removed host atom goes to a reservoir at either of two limits. Each is where the host meets that pure element (hexagonal close-packed Ti; diamond) or, if that comes first, where the other element's vacancies cost nothing. Each method has its own limits, which are named as in r²SCAN. These are outer bounds, which ignore antisites, the host's other compounds and any that the guest would form. A relaxation volume is by how much the defect would swell a free crystal, from the cell's pressure. The strain energy is roughly what that swelling would take off the solution energy, and hasn't been taken off. A route's highest saddle includes the making of any vacancy, and so is its activation energy in equilibrium, along its easiest direction. Routes and sites that aren't listed aren't compared, and may be lower.", "known_errors": "These solution energies haven't been checked against measurements. In compounds, activation energies were on average 51% off the measured ones, and 9 of 10 were too high. That misses our mark for the values. In tests, a final mesh 1.6 times as dense moved 9 solution energies by 0.03 eV on average (0.9% of their size, and 0.06 eV at most). Cells of twice the size moved 15 solution energies by 0.05 eV on average (1.4% of their size, and 0.19 eV at most). VASP in our DFT code's place moved 9 solution energies by 0.01 eV on average (0.3% of their size, and 0.03 eV at most).", "doubts": ["Some of these results are doubtful; see the notes after them."], "host": {"name": "TiC", "structure": "rock salt", "space_group": "Fm-3m (225)", "r²SCAN lattice constants, Å": [4.328, 4.328, 4.328], "r²SCAN bulk modulus, GPa": 263, "supercell": "128 sites, at least 12.24 Å from their images", "formation energy, eV per atom": {"r²SCAN": -1.04, "PBEsol": -0.93, "RPBE": -0.88, "optB86b-vdW": -0.97}, "r²SCAN mean Bader charges, e": {"Ti": 1.79, "C": -1.79}, "r²SCAN chemical potentials, in eV from the pure elements'": {"Ti-rich (where C vacancies cost nothing)": {"Ti": -1.29, "C": -0.8}, "C-rich": {"Ti": -2.09, "C": 0.0}}}, "sites": {"on the Ti site": {"solution energy, eV": {"against pure Ti": {"r²SCAN": 11.91, "PBEsol": 11.7, "RPBE": 11.54, "optB86b-vdW": 11.35}, "Ti-rich (where C vacancies cost nothing)": {"r²SCAN": 10.62, "PBEsol": 10.51, "RPBE": 10.28, "optB86b-vdW": 10.27}, "C-rich": {"r²SCAN": 9.82, "PBEsol": 9.84, "RPBE": 9.78, "optB86b-vdW": 9.41}}, "agreement": "r²SCAN, PBEsol, RPBE and optB86b-vdW put its value against pure Ti from 11.35 to 11.91 eV, a spread of 5% of r²SCAN's value.", "in r²SCAN": {"guest's nearest atoms' distances, Å": {"C": [2.34, 2.34, 2.34, 2.35, 2.35, 2.35]}, "guest's Bader charge, e": 0.56, "guest's Bader volume, Å³": 11.3, "guest's moment, μB": 0.0, "relaxation volume, Å³": 12.2, "those distances in the perfect crystal, Å": {"C": [2.16, 2.16, 2.16, 2.16, 2.16, 2.16]}, "guest's distance from the site, Å": 0.0, "largest move of a host atom, Å": 0.18, "strain energy of the fixed cell, eV": 0.09, "atoms around the guest (x y z from it, Å)": "C 0.00 0.00 2.34; C 2.34 0.00 0.00; C 0.00 0.00 -2.34; C 0.00 2.35 0.00; C -2.35 0.00 0.00; C 0.00 -2.35 0.00; Ti 2.18 -2.18 0.00; Ti 0.00 2.18 -2.18; Ti 2.18 0.00 -2.18; Ti 0.00 -2.18 2.18; Ti -2.18 2.18 0.00; Ti -2.18 0.00 2.18; Ti 2.18 2.18 0.00; Ti 2.18 0.00 2.18; Ti 0.00 2.18 2.18; Ti -2.18 0.00 -2.18; Ti -2.18 -2.18 0.00; Ti 0.00 -2.18 -2.18"}}}, "compared": {"Ti-rich (where C vacancies cost nothing)": {"each route's highest saddle over the guest on its lowest site, or in a pair with a vacancy where that lies lower, eV": {"by Ti vacancies": {"r²SCAN": 5.46, "PBEsol": 5.75, "RPBE": 4.84, "optB86b-vdW": 5.92}}, "such a pair's depth under the lowest site, with its vacancy paid for and with no clusters, eV": {"on Ti sites": {"r²SCAN": -0.55, "PBEsol": -0.28, "RPBE": 0.19, "optB86b-vdW": -0.91}}}, "C-rich": {"each route's highest saddle over the guest on its lowest site, or in a pair with a vacancy where that lies lower, eV": {"by Ti vacancies": {"r²SCAN": 4.91, "PBEsol": 5.47, "RPBE": 4.84, "optB86b-vdW": 5.06}}, "such a pair's depth under the lowest site, with its vacancy paid for and with no clusters, eV": {"on Ti sites": {"r²SCAN": 0.26, "PBEsol": 0.39, "RPBE": 0.69, "optB86b-vdW": -0.05}}}}, "notes_on_the_results": {"doubts": ["The route by Ti vacancies has doubts, which its own record lists."]}, "run_times": ["r²SCAN relaxation of the perfect supercell, in our DFT code (128 atoms): 61 s on 16 vCPUs (AMD EPYC).", "r²SCAN single points at the full cutoff, on the fine mesh with a search for lower electronic states, and on the coarse mesh, in our DFT code (128 atoms): 355 s on 32 vCPUs (AMD EPYC).", "single points in PBEsol, RPBE, optB86b-vdW, in our DFT code (128 atoms): 114 s on 8 vCPUs (AMD EPYC).", "relaxations of a reference crystal or molecule in each functional, in our DFT code, 8 runs (2 to 8 atoms): 4 to 15 s each on 8 vCPUs (AMD EPYC).", "a search for single sites' forms with the learned potential PET-OMat-S 1.0, which only proposes structures (128 atoms): 67 s on 4 vCPUs (AMD EPYC).", "r²SCAN relaxations of one site, in our DFT code (128 atoms): 100 s on 8 vCPUs (AMD EPYC 9755).", "r²SCAN single points at the full cutoff, on the fine mesh with a search for lower electronic states, and on the coarse mesh, in our DFT code (128 atoms): 31 s on one H100.", "single points in PBEsol, RPBE, optB86b-vdW, in our DFT code (128 atoms): 9 s on one H100."]}